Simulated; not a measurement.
{"title": "On ZnF₂(110), one Zn atom takes 1 NMe₃", "sort": "ligand addition", "process": "A model of a step in thermal atomic layer etching. Materials and reagents are varied systematically, so this pair needn't be a known or workable etch.", "surface": "ZnF₂(110). The reacting atom is one of the top Zn atoms, chosen for its low coordination. It starts with 5 F as neighbours, of which no F is terminal.", "notation": "Each energy is that of its equation's right side less the left, so it's negative where energy is released. What isn't in square brackets is a gas. NMe₃ is trimethylamine.", "series": [{"series": "On fluorides and fluorinated surfaces, a metal atom takes 1 NMe₃", "what_changes": "the surface", "here": "ZnF₂(110)"}, {"series": "On ZnF₂(110), one Zn atom takes 1 of a neutral base", "what_changes": "the ligand", "here": "NMe₃"}, {"series": "On ZnF₂(110), one Zn atom takes one NMe₃ after another", "what_changes": "their number", "here": 1}], "method": {"slab": "The slab was cut from the crystal, at r²SCAN+rVV10's lattice, as a stoichiometric and nonpolar one whose ending the learned potential PET-MAD chose. Both its sides were relaxed in r²SCAN+rVV10 before its lowest atoms were held. For this record DFT relaxed all but the 40 held atoms of the slab's 144 (Zn₄₈F₉₆), in a periodic cell of 13.24 by 14.13 Å at 62° (1.65 nm²) that is 30 Å high.", "dft": "Plane-wave PAW DFT in our DFT code, with a cutoff of 570 eV (around which the plane waves fade out), the Γ point alone, Gaussian smearing of 0.02 eV and a dipole correction. Each gas is one molecule in a box, at the same cutoff. Structures were converged on r²SCAN+rVV10's own forces, to 0.03 eV/Å unless a doubt says otherwise, by our optimiser, in which a learned potential only chooses the next point. Each energy is then a single point with a search for lower electronic states, magnetic ones included. The values in HSE06-D3(BJ), rev-vdW-DF2, RPBE and ωB97M-V are such single points on r²SCAN+rVV10's structures, and not those methods' own minima or saddles. RPBE has no dispersion term, so can put a state that dispersion binds, as it does a large adsorbed molecule, far too high.", "search": "Each changed surface was searched with the potential PET-MAD-S 1.6, learned from r²SCAN without spin, with D3(BJ) added, in 144 to 624 relaxations from random starts, short hot dynamics, ligands placed anew and hops of anions. Only forms in which every ligand is whole and bonded to the reacting atom, and no other metal atom has moved by over 1.6 Å, were counted. Those counts include a deeper search, from new starts and with more moves of anions, for the surface without its Zn atom and 2 F. The vacancy was also searched without the limit on moves. Molecules' shapes and spins were searched with the learned potential OrbMol-v2. DFT relaxed the lowest one or few of each, and its own lowest is given. A lower form may exist.", "crystal": "The bulk crystal is ZnF₂ in the space group P4_2/mnm, relaxed in r²SCAN+rVV10, with a 5×5×7 mesh of k-points."}, "known_errors": ["This sort of step hasn't been checked against measurements on surfaces.", "A search with twice the effort and another seed led DFT to a form of one of the changed surfaces over 0.1 eV lower in 11 of 46 repeated cases (by up to 1.33 eV). Those repeats were made without any deeper search. On halides, slabs with 1.5 to 2.1 times the atoms changed 12 cases' energies by 0.076 eV on average (2.1% of their mean size), and by at most 0.22. VASP, on the same structures and where it found the same total moments, changed 26 cases' energies by 0.035 eV on average (1.3% of their mean size), and by at most 0.18. A finer k-mesh changed 24 cases' energies by 0.007 eV on average (0.2% of their mean size), and by at most 0.08.", "With two or more ligands on the atom, one search alone can miss a far lower form. ", "Molecules and crystals passed our check of the changes between like cases, against measured or tabulated enthalpies, which include the vibrations that these energies lack. r²SCAN+rVV10's mean errors, with their shares of the enthalpies' mean size, were 0.17 eV (5%) for 19 sublimations of halides, 0.10 eV (9%) for 13 gaseous dimers and adducts, 0.31 eV (33%) for 9 gas reactions that each exchange two to four F for Cl (half of it from InF₃ alone) and 0.33 eV (35%) for 4 reactions that form gaseous acetylacetonates. In the first two groups its values mostly lie above the enthalpies. On r²SCAN+rVV10's structures the four shares were 4, 8, 50 and 52% in HSE06-D3(BJ); 11, 10, 39 and 46% in rev-vdW-DF2; 43, 42, 41 and 53% in RPBE; 4, 5, 35 and 24% in ωB97M-V.", "Energies are electronic ones, extrapolated to no smearing, with no zero-point, thermal or entropy terms and no spin–orbit coupling. They hold for this slab and coverage, and the slab's size wasn't varied for this case.", "These are differences between minima. No barrier was calculated, nor any decomposition of the ligands, and each gas is the one written molecule, though some would condense or form larger ones."], "values": [{"quantity": "energy to take up the last ligand", "definition": "[the starting surface] + NMe₃ → [the surface with 1 NMe₃ on its Zn atom]", "eV": {"r²SCAN+rVV10": -1.75, "HSE06-D3(BJ)": -1.53, "rev-vdW-DF2": -1.51, "RPBE": -0.41, "ωB97M-V": -1.71}, "agreement": "The 4 methods with dispersion agree on the sign, and span 0.24 eV, or 14% of r²SCAN+rVV10's value. RPBE, without dispersion, has the same sign as r²SCAN+rVV10."}, {"quantity": "energy for the atom to leave with its ligands", "definition": "[the surface with 1 NMe₃ on its Zn atom] → [the surface without its Zn atom and 2 F] + ZnF₂(NMe₃)", "eV": {"r²SCAN+rVV10": 4.63, "HSE06-D3(BJ)": 4.08, "rev-vdW-DF2": 3.65, "RPBE": 1.6, "ωB97M-V": 4.47}, "agreement": "The 4 methods with dispersion agree on the sign, and span 0.98 eV, or 21% of r²SCAN+rVV10's value. RPBE, without dispersion, has the same sign as r²SCAN+rVV10."}, {"quantity": "energy for the atom to leave as its plain halide", "definition": "[the starting surface] → [the surface without its Zn atom and 2 F] + ZnF₂", "eV": {"r²SCAN+rVV10": 4.03, "HSE06-D3(BJ)": 3.59, "rev-vdW-DF2": 3.09, "RPBE": 1.83, "ωB97M-V": 3.85}, "agreement": "The 4 methods with dispersion agree on the sign, and span 0.94 eV, or 23% of r²SCAN+rVV10's value. RPBE, without dispersion, has the same sign as r²SCAN+rVV10."}, {"quantity": "energy of the whole removal from this site", "definition": "[the starting surface] + NMe₃ → [the surface without its Zn atom and 2 F] + ZnF₂(NMe₃)", "eV": {"r²SCAN+rVV10": 2.88, "HSE06-D3(BJ)": 2.55, "rev-vdW-DF2": 2.14, "RPBE": 1.2, "ωB97M-V": 2.76}, "agreement": "The 4 methods with dispersion agree on the sign, and span 0.74 eV, or 26% of r²SCAN+rVV10's value. RPBE, without dispersion, has the same sign as r²SCAN+rVV10."}, {"quantity": "energy of the vacancy's healing", "definition": "[the surface without its Zn atom and 2 F] → [the surface without its Zn atom and 2 F, with its other metal atoms free to change sites]", "eV": {"HSE06-D3(BJ)": -0.65, "rev-vdW-DF2": -0.64, "RPBE": -0.57, "ωB97M-V": -0.68}}, {"quantity": "energy of the whole removal from the bulk crystal", "definition": "[one Zn atom's share of the bulk crystal] + NMe₃ → ZnF₂(NMe₃)", "eV": {"r²SCAN+rVV10": 1.7, "HSE06-D3(BJ)": 1.54, "rev-vdW-DF2": 1.21, "RPBE": 0.64, "ωB97M-V": 1.64}, "agreement": "The 4 methods with dispersion agree on the sign, and span 0.49 eV, or 29% of r²SCAN+rVV10's value. RPBE, without dispersion, has the same sign as r²SCAN+rVV10."}], "notes": ["The energies of leaving and removal are to the vacancy at the atom's own site. Adding the energy of healing gives them once its neighbours have moved."], "states": {"about": "All of these are r²SCAN+rVV10's, unless a key names another method. An atom's number is its place in the cell, and a bonded neighbour is any atom within about 1.3 times the sum of the covalent radii. A slab's gap and edges are those of the whole thin slab at its k-points, surface states and underside included, so they aren't the material's own. Where a molecule has no bound empty level, its LUMO is a state of its box. The dipole is the whole cell's, and is positive where its positive end is on top. Numbers differ from state to state. Positions are those of the reacting atom, its ligands and their bonded neighbours, or of the atoms around a vacancy, with the vacuum along +z.", "each": [{"state": "the starting surface", "formula": "Zn₄₈F₉₆", "bonded_neighbours_Å": {"Zn43": "F87 1.96, F100 2.00, F120 2.00, F97 2.00, F123 2.00"}, "bonds_that_tie_it_to_the_surface_Å": {"Zn43": [1.96, 2.0, 2.0, 2.0, 2.0]}, "bader_charges_e": {"Zn43": 1.52}, "gap_eV": {"r²SCAN+rVV10": 3.79, "HSE06-D3(BJ)": 5.55}, "band_edges_from_the_vacuum_eV": {"r²SCAN+rVV10": {"highest_filled": -8.34, "lowest_empty": -4.55}, "HSE06-D3(BJ)": {"highest_filled": -9.63, "lowest_empty": -4.08}}, "dipole_e_Å": -0.05, "positions_Å": "Zn43 9.98 6.24 13.81; F87 9.83 6.24 11.85; F97 11.22 4.68 13.87; F100 11.22 7.80 13.88; F120 8.77 4.68 14.12; F123 8.77 7.80 14.12"}, {"state": "the surface with 1 NMe₃ on its Zn atom", "formula": "Zn₄₈C₃H₉NF₉₆", "other_starts_relaxed_by_dft_lie_higher_by_eV": [0.06], "bonded_neighbours_Å": {"Zn43": "F97 2.06, F100 2.06, F120 2.08, F123 2.08, F87 2.15, N145 2.10"}, "bonds_that_tie_it_to_the_surface_Å": {"Zn43": [2.06, 2.06, 2.08, 2.08, 2.15]}, "ligands'_bonds_to_metal_atoms_Å": ["NMe₃: N145–Zn43 2.10"], "rise_from_its_starting_place_Å": 0.35, "bader_charges_e": {"Zn43": 1.46, "N145": -1.06, "sum over the ligands": 0.19}, "gap_eV": {"r²SCAN+rVV10": 3.57, "HSE06-D3(BJ)": 4.84}, "band_edges_from_the_vacuum_eV": {"r²SCAN+rVV10": {"highest_filled": -7.39, "lowest_empty": -3.82}, "HSE06-D3(BJ)": {"highest_filled": -8.19, "lowest_empty": -3.35}}, "dipole_e_Å": 0.63, "positions_Å": "Zn43 10.04 6.24 14.15; F87 9.86 6.24 12.01; F97 11.26 4.62 13.79; F100 11.26 7.86 13.79; F120 8.74 4.62 14.10; F123 8.74 7.86 14.10; N145 10.14 6.24 16.25; C146 8.78 6.23 16.83; C147 10.84 7.45 16.74; C148 10.85 5.04 16.74; H149 8.23 7.12 16.51; H150 8.85 6.23 17.93; H151 8.24 5.35 16.51; H152 10.85 7.44 17.84; H153 10.29 8.34 16.42; H154 11.85 7.47 16.36; H155 10.86 5.04 17.84; H156 11.87 5.03 16.37; H157 10.32 4.15 16.41"}, {"state": "NMe₃", "formula": "C₃H₉N", "bader_charges_e": {"N1": -1.03}}, {"state": "the surface without its Zn atom and 2 F", "formula": "Zn₄₇F₉₄", "other_starts_relaxed_by_dft_lie_higher_by_eV": [0.1, 0.11], "bonded_neighbours_Å": {"F86": "Zn15 1.92, Zn17 1.93", "F96": "Zn42 1.90, Zn22 1.92", "F99": "Zn24 1.90, Zn43 1.91", "F119": "Zn42 1.91, Zn36 1.92", "Zn43": "F128 1.88, F99 1.91, F90 1.99, F124 2.08, F102 2.10", "Zn36": "F131 1.91, F119 1.92, F121 1.96, F118 2.06, F120 2.14", "Zn38": "F128 1.93, F132 1.93, F131 1.95, F123 2.15, F122 2.17, F121 2.22", "Zn22": "F127 1.92, F96 1.92, F97 1.97, F94 2.00, F95 2.18"}, "gap_eV": {"r²SCAN+rVV10": 3.79, "HSE06-D3(BJ)": 5.56}, "dipole_e_Å": 0.13, "positions_Å": "Zn22 13.20 4.50 13.74; Zn36 6.74 4.86 13.82; Zn38 6.72 7.88 14.09; Zn43 10.00 9.27 13.84; F86 9.79 6.23 11.87; F96 11.29 4.52 13.95; F99 11.41 7.98 13.91; F119 8.34 4.06 14.52"}, {"state": "ZnF₂(NMe₃)", "formula": "ZnC₃H₉NF₂", "bonded_neighbours_Å": {"Zn1": "F3 1.77, F2 1.77, N4 2.11"}, "bader_charges_e": {"Zn1": 1.34, "F2": -0.74, "F3": -0.74, "N4": -1.07}, "homo_lumo_gap_eV": {"r²SCAN+rVV10": 5.58, "HSE06-D3(BJ)": 6.61}, "positions_Å": "Zn1 7.16 8.17 9.19; F2 7.56 6.56 9.82; F3 6.15 9.62 9.10; N4 8.76 8.47 7.86; C5 8.71 7.39 6.87; C6 8.67 9.78 7.19; C7 10.00 8.37 8.64; H8 7.79 7.47 6.29; H9 8.72 6.43 7.39; H10 9.56 7.44 6.18; H11 7.73 9.85 6.65; H12 9.51 9.92 6.50; H13 8.68 10.57 7.95; H14 10.04 9.18 9.37; H15 10.88 8.44 7.99; H16 10.01 7.41 9.16"}, {"state": "ZnF₂", "formula": "ZnF₂", "bonded_neighbours_Å": {"Zn1": "F3 1.71, F2 1.71"}, "bader_charges_e": {"Zn1": 1.36, "F3": -0.68}}, {"state": "the surface without its Zn atom and 2 F, with its other metal atoms free to change sites", "formula": "Zn₄₇F₉₄", "other_starts_relaxed_by_dft_lie_higher_by_eV": [0.11], "bonded_neighbours_Å": {"Zn38": "F122 1.93, F86 1.97, F96 2.01, F120 2.03, F131 2.03", "F86": "Zn38 1.97, Zn15 2.03, Zn17 2.03", "F96": "Zn42 1.98, Zn38 2.01, Zn22 2.12", "F120": "Zn24 2.03, Zn43 2.03, Zn38 2.03", "Zn43": "F122 1.93, F90 1.97, F101 2.01, F120 2.03, F123 2.03", "Zn42": "F82 1.96, F96 1.98, F115 2.00, F93 2.01, F131 2.02", "Zn24": "F128 1.94, F127 1.94, F120 2.03, F98 2.03, F99 2.14, F97 2.14", "Zn36": "F119 1.88, F130 1.91, F117 2.01, F118 2.07, F131 2.07"}, "gap_eV": {"r²SCAN+rVV10": 3.79, "HSE06-D3(BJ)": 5.55}, "dipole_e_Å": 0.3}]}, "run_times": ["r²SCAN+rVV10 relaxation in our DFT code, with the learned potential PET-MAD choosing the steps, 8 runs (141 to 157 atoms): 34 to 126 s each on 16 vCPUs (AMD EPYC, Intel Xeon).", "r²SCAN+rVV10 single point in our DFT code, with a search for lower electronic states, 8 runs (141 to 157 atoms): 64 to 225 s each on 16 vCPUs (AMD EPYC, Intel Xeon).", "search for low forms with the learned potential PET-MAD and D3(BJ), 4 runs (141 to 157 atoms): 1,896 to 4,785 s each on 16 vCPUs (AMD EPYC, Intel Xeon).", "search for low forms with the learned potential PET-MAD and D3(BJ), 2 runs (141 to 144 atoms): 1,988 to 2,667 s each on 32 vCPUs (AMD EPYC, Intel Xeon).", "rev-vdW-DF2 single point in our DFT code, with a search for lower electronic states, 4 runs (141 to 157 atoms): 45 to 131 s each on 16 vCPUs (AMD EPYC, Intel Xeon 6975P-C).", "RPBE single point in our DFT code, with a search for lower electronic states, 4 runs (141 to 157 atoms): 33 to 122 s each on 16 vCPUs (AMD EPYC, Intel Xeon 6975P-C).", "HSE06-D3(BJ) single point in our DFT code, with a search for lower electronic states, 2 runs (141 to 144 atoms): 16 to 18 s each on one H200.", "ωB97M-V single point in our DFT code, with a search for lower electronic states, 2 runs (141 to 144 atoms): 42 to 44 s each on one H200.", "HSE06-D3(BJ) single point in our DFT code, with a search for lower electronic states, 2 runs (141 to 157 atoms): 18 to 21 s each on one H100.", "ωB97M-V single point in our DFT code, with a search for lower electronic states, 2 runs (141 to 157 atoms): 42 to 50 s each on one H100.", "search for a molecule's low forms with the learned potential OrbMol-v2, 3 runs (3 to 16 atoms): 10 to 26 s each on 8 vCPUs (AMD EPYC, Intel Xeon).", "r²SCAN+rVV10 relaxation of a molecule in our DFT code, with the learned potential OrbMol-v2 choosing the steps, 3 runs (3 to 16 atoms): 16 to 61 s each on 16 vCPUs (AMD EPYC).", "r²SCAN+rVV10 single point of a molecule in our DFT code, with a search for lower electronic states, 3 runs (3 to 16 atoms): 30 to 179 s each on 8 vCPUs (AMD EPYC, Intel Xeon).", "rev-vdW-DF2 single point of a molecule in our DFT code, with a search for lower electronic states, 3 runs (3 to 16 atoms): 16 to 59 s each on 8 vCPUs (AMD EPYC).", "RPBE single point of a molecule in our DFT code, with a search for lower electronic states, 3 runs (3 to 16 atoms): 10 to 40 s each on 8 vCPUs (AMD EPYC).", "HSE06-D3(BJ) single point of a molecule in our DFT code, with a search for lower electronic states, 2 runs (3 to 13 atoms): 22 to 30 s each on 8 vCPUs (AMD EPYC).", "ωB97M-V single point of a molecule in our DFT code, with a search for lower electronic states, 2 runs (3 to 13 atoms): 60 to 89 s each on 8 vCPUs (AMD EPYC).", "HSE06-D3(BJ) single point of a molecule in our DFT code, with a search for lower electronic states (16 atoms): 106 s on 16 vCPUs (Intel Xeon).", "ωB97M-V single point of a molecule in our DFT code, with a search for lower electronic states (16 atoms): 142 s on 16 vCPUs (Intel Xeon).", "r²SCAN+rVV10 single point of the bulk crystal in our DFT code, with a search for lower electronic states (6 atoms): 3 s on 16 vCPUs (AMD EPYC).", "rev-vdW-DF2 single point of the bulk crystal in our DFT code, with a search for lower electronic states (6 atoms): 4 s on 16 vCPUs (AMD EPYC).", "RPBE single point of the bulk crystal in our DFT code, with a search for lower electronic states (6 atoms): 3 s on 16 vCPUs (AMD EPYC).", "HSE06-D3(BJ) single point of the bulk crystal in our DFT code, with a search for lower electronic states (6 atoms): 47 s on 16 vCPUs (AMD EPYC).", "ωB97M-V single point of the bulk crystal in our DFT code, with a search for lower electronic states (6 atoms): 15 s on one H200."]}